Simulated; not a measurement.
{"formula": "Mg3Zn2In2", "space_group": "C2/m", "property": "relaxed structure and formation energy", "method": {"name": "r²SCAN", "program": "dft", "known_error": "On alloys and other crystals with few anions or none in our tests, it missed measured formation enthalpies by 0.05 eV per atom and volumes by 1.5% on average. Its competing phases and elements may have used any of our builds. Put on one zero, their energies agreed within 0.13 meV per atom in nine of ten, but about one magnetic run in fifty ended in another state."}, "notes": ["A learned potential took the relaxation's first steps, and DFT finished it. No distortion of lower symmetry was looked for, except any that an order of spins or orbitals brings, so the crystal may be unstable against one.", "The hull is built from a list of measured and predicted phases of these elements, in the same method. Most of those were relaxed by a learned potential and then loosely by DFT, which in a few left the potential's cell as it was.", "The states at the Fermi level are averaged over about 0.1 eV.", "A label such as Mg1 counts that element's sites, in the structure's order.", "The formation energy is relative to hcp Mg, hcp Zn and tetragonal In.", "Our list of phases has no other structure of this formula, so none was compared."], "values": {"formation_energy_eV_per_atom": -0.05, "energy_above_hull_meV_per_atom": 98, "cohesive_energy_eV_per_atom": 1.89, "band_gap_eV": 0.0, "states_at_fermi_level_per_eV_per_atom": 0.31, "unenhanced_sommerfeld_coefficient_mJ_per_K2_per_mol_of_atoms": 0.74, "density_g_per_cm3": 4.93, "volume_Å3_per_atom": 20.83, "magnetic_order": "none", "dimensions_of_bonding": 3, "is_polar": false, "nearest_neighbours_Å": {"Zn–Zn": 2.61, "Mg–Zn": 2.8, "Zn–In": 2.85}, "neighbours": {"Mg1": "2 Zn at 2.85 Å (180° apart), 6 In (4 at 3.14 and 2 at 3.22 Å) and 4 Mg at 3.15 Å [cuboctahedron]", "Mg2": "4 Zn (1 at 2.80, 1 at 3.00 and 2 at 3.03 Å), 4 In (2 at 3.00, 1 at 3.05 and 1 at 3.29 Å) and 3 Mg (1 at 3.09 and 2 at 3.15 Å)", "Zn": "2 Zn at 2.61 Å, 5 Mg at 2.80 to 3.03 Å and 3 In (2 at 2.85 and 1 at 3.13 Å)", "In": "3 Zn (2 at 2.85 and 1 at 3.13 Å), 7 Mg at 3.00 to 3.29 Å and 2 In at 3.45 Å"}, "lowest_mixture_of_other_formulas": [{"formula": "MgIn", "space_group": "P4/mmm", "share_of_atoms": 0.571, "formation_energy_eV_per_atom": -0.136, "structure_is_from": "the Materials Project"}, {"formula": "MgZn2", "space_group": "P6_3/mmc", "share_of_atoms": 0.429, "formation_energy_eV_per_atom": -0.165, "structure_is_from": "the Materials Project"}], "energy_above_that_mixture_meV_per_atom": 98}, "structure": {"cell": {"a": 9.714, "b": 4.397, "c": 7.572, "beta": 115.6}, "sites": [["Mg", "2a", 0, 0, 0], ["Mg", "4i", 0.4864, 0, 0.2892], ["Zn", "4i", 0.223, 0, 0.3971], ["In", "4i", 0.2466, 0, 0.8221]], "relaxed_in": "r²SCAN", "before_relaxation": {"source": "a calculated one from the Alexandria database", "space_group": "C2/m", "cell": {"a": 9.94, "b": 4.454, "c": 7.627, "beta": 116.86}, "sites": [["Mg", "2a", 0, 0, 0], ["Mg", "4i", 0.4873, 0, 0.2907], ["Zn", "4i", 0.2176, 0, 0.3963], ["In", "4i", 0.2478, 0, 0.8271]]}}, "notes_on_the_results": {"notes": ["No moments survive from a start with parallel spins."]}, "run_times": {"relaxation_and_ground_state": ["The learned potential PET-MAD, first guess at the structure, which DFT may not use (7 atoms): 12 s on 4 vCPUs (AMD EPYC).", "r²SCAN single point, 3 runs (7 atoms): from 12 s (240 k-points, light settings) to 21 s (240 k-points, spin-polarised, light settings) on 4 vCPUs (Intel Xeon), summing to 52 s.", "r²SCAN single point (7 atoms, 720 k-points): 6 s on 16 vCPUs (AMD EPYC).", "r²SCAN relaxation, 2 runs (7 atoms): 11 s (288 k-points, 6 steps) and 11 s (720 k-points, 5 steps) on 16 vCPUs (AMD EPYC).", "r²SCAN single point with band energies (7 atoms, 288 k-points, bands at 418 k-points): 6 s on 16 vCPUs (AMD EPYC).", "Together these used 13 vCPU-minutes."]}}